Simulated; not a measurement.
{"title": "Selective deposition: binding and first reactions of GeH₄ [germane] on amorphous Si₃N₄ with 4.3 NH₂ and 4.3 NH per nm²", "notation": "A star marks what is bound to the surface.", "series": [{"series": "Selective deposition: GeH₄ [germane] on each surface", "what_changes": "the surface"}, {"series": "Selective deposition: each precursor on amorphous Si₃N₄ with 4.3 NH₂ and 4.3 NH per nm²", "what_changes": "the precursor"}], "method": {"slab": "The slab was cut from a glass that learned NEP potentials quenched from the melt, and that r²SCAN+rVV10 relaxed to zero stress. Its lower part is held, and the cut bonds there are capped with H. The learned PET-MAD-S 1.6 annealed both the glass and the slab's top, and r²SCAN+rVV10 then chose among several forms. For this record DFT relaxed all but the 39 held atoms of the slab's 105 (Si₃₁N₄₆H₂₈), in a periodic cell of 10.73 by 10.87 Å at 87° (1.16 nm²) that is 27.5 Å high.", "dft": "Plane-wave PAW DFT, with a cutoff of 510 eV (around which the plane waves fade out), the Γ point alone, Gaussian smearing of 0.01 eV and a dipole correction. Each gas is one molecule in a box, at the same cutoff. Structures were converged on r²SCAN+rVV10's own forces, to 0.03 eV/Å unless a doubt says otherwise, by our optimiser, in which a learned potential only chooses the next point. Each energy is then a single point with a search for lower electronic states, magnetic ones included. The values in HSE06-D3(BJ), optB88-vdW, rev-vdW-DF2 and ωB97M-V are such single points on r²SCAN+rVV10's structures, and not those methods' own minima or saddles.", "search_for_poses": "Poses of the whole molecule were proposed by the learned potential PET-MAD-S 1.6.0 and another learned potential, from 208 starts and by brief heating. DFT relaxed 6 of the lowest. The bound state is the lowest that stayed whole, of those and of the reactions' own starts, and a lower one may exist.", "search_for_reactions": "The sorts of reaction were chosen by rule, from the molecule's groups and the face's sites. Each was searched with the potential PET-MAD (PET-MAD-S 1.6, learned from r²SCAN without spin), with D3(BJ) added, from many docked starts at a few sites of each kind and from the lowest poses, by climbing from half-made bonds and by driving them. A second search with a learned potential proposed further paths. DFT followed the likeliest paths of the likeliest sorts, going by their tops and by how firmly their products are held. A product is its own path's, and a lower one may lie at another site. A saddle has a negative curvature in DFT, and was followed down on both sides. No barrier was searched for between the gas, the bound state and a path's own start. A lower path, or another reaction altogether, may exist.", "warnings": "The optimiser's points go through the program's interface for dynamics, which can warn of a trajectory's energy whenever the search jumps to an unrelated structure. A real change of electronic state at a given structure shows against its single point, and is then listed as a doubt.", "states": "All of these are r²SCAN+rVV10's, unless a key names another method. An atom's number is its place in the cell, and a bonded neighbour is any atom within about 1.3 times the sum of the covalent radii, which at a saddle can be a mere contact. Energies count from the surface before the step, with any arriving gas far away. An imaginary wavenumber is from DFT's curvature along a direction that the optimiser's model gave, so its size is a lower limit. A slab's gap and edges are those of the whole thin slab at its k-points, surface states and underside included, so they aren't the material's own. Where a molecule has no bound empty level, its LUMO is a state of its box. The dipole is the whole cell's, and is positive where its positive end is on top. Lists of vibrations hold the other atoms still, and so can give a smaller imaginary one. Positions are those of the molecule and the atoms that hold it, with the vacuum along +z."}, "known_errors": ["This method's transition states missed our check against measurements: r²SCAN+rVV10 put 18 of 19, mostly of small molecules on silicon and metals, lower against the gas than experiments do, and was off by 0.38 eV on average (76% of their mean size, or 3.7 decades in a rate at 250 °C), and rev-vdW-DF2 by 0.30 eV (59%). A second check judged r²SCAN+rVV10's mean errors by pass marks that we fixed beforehand. Its measurements are mostly of small molecules, and its desorptions mostly of weakly bound ones, near 200 K. The 55 free-energy barriers to desorption from metals were 22% off, mostly too high, which passes, but is no better than guessing one value for all (rev-vdW-DF2 was 30% off, mostly too low, and misses). Without Au and Ag r²SCAN+rVV10's error is 32%, which would miss. The 31 on bare oxides and graphite were 18% off, which passes (rev-vdW-DF2 was 29% off, and misses). The 20 prefactors of desorption were 1.5 decades off, mostly too high, which only just passes, but is no better than guessing one value for all. The 16 free-energy barriers to a first reaction on metals were 26% off, mostly too low, which misses (rev-vdW-DF2 was 26% off, mostly too low, and misses). The 14 free-energy barriers to a layer's decomposition on metals were 51% off, mostly too high, which misses, and is no better than guessing one value for all (rev-vdW-DF2 was 50% off, and misses). The worst was four times too high, in a perfect layer that left its fragments no free site, and 3 more layers gave no value. The 10 chances that a precursor reacts at a collision were 4.2 decades off, too high in 8, which misses, and is no better than guessing one value for all (rev-vdW-DF2 was 4.0 decades off, too high in 8, and misses). About half of those references are our estimates from the dose that saturates a face, whereas the calculation is for its best site. The 12 chances that H₂ or CH₄ reacts at a collision with a metal were 1.6 decades off, too high in 12, which passes (rev-vdW-DF2 was 1.0 decades off, too high in 10, and passes). The 43 full layers' densities were 27% off, which misses. On metals the outcome was right for 42 of 43 molecules that react on heating, and 18 of 27 that leave whole, which misses. Another 5 of its slowest cases hadn't ended. No rate was checked for a precursor of Mo, Ru or Hf, on a native oxide, or for any precursor on a layer.", "In r²SCAN+rVV10, 39 bound states moved by 0.02 eV on average (1% of the binding), and by 0.2 eV at most. The tops of 34 fastest reactions moved by 0.11 eV (11% of the barrier): four were lower by 0.1 to 0.5 eV, and three were higher, the worst by 0.8 and 1.2 eV. Once a slower reaction's top fell by 0.5 eV, which made it the fastest. Both searches share their potentials and their rules for sites, so they can miss the same path.", "Outside the rates, energies are electronic ones, extrapolated to no smearing, with no zero-point, thermal or entropy terms and no spin–orbit coupling. They hold for this slab and coverage, and the slab's size wasn't varied for this case.", "The face is one ideal slab, without steps, defects or impurities other than any that its description names, and it carries one such molecule in each cell.", "These are calculated steps on ideal slabs, and no forecast of whether or where a film grows, even where the methods agree. A rule that we built on such steps called 22 of 50 published cases of selective deposition rightly (44%), where always saying “no selectivity” gets 25.", "The Si₃N₄ slab isn't in its lowest form. The values here count from the slab as it was prepared, unless they say otherwise."], "doubts": ["This is one patch of 1.2 nm² of one glass, whose sites differ from each other and from other patches'. Its top has tetrahedra that share an edge, which may be unusually reactive."], "binding": {"value": {"quantity": "adsorption energy, which is negative where it binds. With its sign turned it's the barrier to desorption, if none lies in the way of adsorption", "eV": {"r²SCAN+rVV10": -0.34, "HSE06-D3(BJ)": -0.45, "optB88-vdW": -0.4, "rev-vdW-DF2": -0.3, "ωB97M-V": -0.39}, "agreement": "The slab's 5 methods with dispersion agree on the sign, and span 0.15 eV, or 44% of r²SCAN+rVV10's value."}, "relaxed_poses_above_the_lowest_in_r²SCAN+rVV10_eV": "0.00, 0.00, 0.00, 0.00, 0.05, 0.06. These are the relaxations' own energies, before any search for a lower magnetic state.", "held_by": "no bond or hydrogen bond, going by distances", "shortest_distances_Å": {"its Ge to the face's N": 3.11}, "states": {"the surface alone": {"bonded_neighbours_Å": {"N97": "H98 1.01, H99 1.01, Si63 1.72", "H101": "N100 1.01"}, "bader_charges_e": {"N97": -1.57, "H101": 0.38}, "gap_eV": {"r²SCAN+rVV10": 3.77, "HSE06-D3(BJ)": 4.4}, "band_edges_from_the_vacuum_eV": {"r²SCAN+rVV10": {"highest_filled": -4.53, "lowest_empty": -0.76}, "HSE06-D3(BJ)": {"highest_filled": -5.15, "lowest_empty": -0.75}}, "dipole_e_Å": 0.48}, "the free molecule": {"bonded_neighbours_Å": {"Ge106": "H108 1.52, H110 1.52, H109 1.52, H107 1.52"}, "bader_charges_e": {"Ge106": 1.32}, "homo_lumo_gap_eV": {"r²SCAN+rVV10": 8.5, "HSE06-D3(BJ)": 8.66}}, "the bound molecule": {"bonded_neighbours_Å": {"N97": "H98 1.01, H99 1.01, Si63 1.73", "H101": "N100 1.01", "Ge106": "H109 1.52, H110 1.52, H108 1.52, H107 1.54"}, "bader_charges_e": {"N97": -1.55, "H101": 0.38, "Ge106": 1.34, "sum over the atoms from the gas": -0.01}, "gap_eV": {"r²SCAN+rVV10": 3.74, "HSE06-D3(BJ)": 4.4}, "dipole_e_Å": 0.38}}, "vibrations": {"method": "r²SCAN+rVV10, harmonic, with imaginary wavenumbers written as negative", "moving_atoms": "H4Ge", "zero_point_energy_less_the_reactants_eV": 0.04, "wavenumbers_per_cm": [2186, 2167, 2152, 2081, 940, 926, 824, 818, 810, 284, 262, 165, 55, 43, 26]}, "positions_Å": "Si63 1.46 4.26 12.39; N97 1.54 4.98 13.96; H98 1.13 5.90 14.05; H99 1.24 4.38 14.72; N100 7.06 7.66 14.04; H101 6.45 6.89 14.30; Ge106 4.19 5.48 15.49; H107 5.50 5.71 16.27; H108 3.79 4.03 15.69; H109 4.47 5.78 14.03; H110 3.14 6.42 16.06"}, "reactions": [{"sort": "loss of a proton from its Ge–H to the face's N", "equation": "GeH₄ → GeH₃* + H*, with the H going to the face's N, opening one of the face's Si–N bonds", "reacting_bonds": {"where_the_path's_search_began": "with the molecule's H brought to an NH bonded to two Si, and its Ge to a Si atom bonded to four N and one Si, across the bond between those", "bonds_to_form": ["H110–N72", "Ge106–Si69"], "bonds_to_break": ["Ge106–H110", "N72–Si69"]}, "outcome": "Three saddles were found on the path.", "values": [{"quantity": "barrier, from the bound molecule to the highest saddle", "eV": {"r²SCAN+rVV10": 1.04, "HSE06-D3(BJ)": 1.02, "optB88-vdW": 1.01, "rev-vdW-DF2": 0.94, "ωB97M-V": 1.25}, "agreement": "The slab's 5 methods with dispersion span 0.31 eV, or 30% of r²SCAN+rVV10's value."}, {"quantity": "energy of the highest saddle, from the reactants apart", "eV": {"r²SCAN+rVV10": 0.7, "HSE06-D3(BJ)": 0.57, "optB88-vdW": 0.61, "rev-vdW-DF2": 0.64, "ωB97M-V": 0.86}, "agreement": "The slab's 5 methods with dispersion agree on the sign, and span 0.29 eV, or 41% of r²SCAN+rVV10's value."}, {"quantity": "reaction energy with all the products on the surface, from the reactants apart", "eV": {"r²SCAN+rVV10": -0.01, "HSE06-D3(BJ)": -0.13, "optB88-vdW": -0.09, "rev-vdW-DF2": -0.01, "ωB97M-V": 0.05}, "agreement": "The slab's 5 methods with dispersion disagree on the sign, and span 0.18 eV."}], "notes": ["Where two minima follow each other on the path, the saddle between them wasn't located. They can differ in conformation or in bonding."], "states": [{"state": "the path's start", "is": "a minimum", "energy_eV": -0.14, "lengths_Å": {"H110–N72": 2.94, "Ge106–Si69": 4.58, "Ge106–H110": 1.52, "N72–Si69": 1.77}, "bonded_neighbours_Å": {"Si69": "N70 1.74, N50 1.74, N72 1.77, N57 1.77, Si59 2.40", "N72": "H90 1.01, Si69 1.77, Si59 1.77", "Ge106": "H110 1.52, H107 1.52, H108 1.52, H109 1.53", "H110": "Ge106 1.52"}, "bader_charges_e": {"Si69": 3.17, "N72": -1.97, "Ge106": 1.3, "H110": -0.29, "sum over the atoms from the gas": 0.0}, "gap_eV": {"r²SCAN+rVV10": 3.77, "HSE06-D3(BJ)": 4.41}, "dipole_e_Å": 0.39}, {"state": "saddle 1", "is": "a saddle", "energy_eV": 0.7, "lengths_Å": {"H110–N72": 1.25, "Ge106–Si69": 3.69, "Ge106–H110": 1.97, "N72–Si69": 1.83}, "angles_deg": {"Ge106–H110–N72": 160, "Si69–N72–H110": 102, "H110–Ge106–Si69": 37, "N72–Si69–Ge106": 59}, "imaginary_wavenumber_per_cm": 908, "bonded_neighbours_Å": {"Si69": "N50 1.72, N70 1.72, N57 1.75, N72 1.83, Si59 2.46", "N72": "H90 1.02, H110 1.25, Si69 1.83, Si59 1.84", "Ge106": "H109 1.56, H108 1.56, H107 1.58", "H110": "N72 1.25"}, "bader_charges_e": {"Si69": 3.18, "N72": -1.8, "Ge106": 0.69, "H110": 0.29, "sum over the atoms from the gas": -0.23}, "gap_eV": {"r²SCAN+rVV10": 3.18, "HSE06-D3(BJ)": 3.71}, "dipole_e_Å": -0.23}, {"state": "intermediate 1", "is": "a minimum", "energy_eV": 0.6, "lengths_Å": {"H110–N72": 1.05, "Ge106–Si69": 3.87, "Ge106–H110": 2.55, "N72–Si69": 1.86}}, {"state": "saddle 2", "is": "a saddle", "energy_eV": 0.7, "lengths_Å": {"H110–N72": 1.02, "Ge106–Si69": 3.34, "Ge106–H110": 2.66, "N72–Si69": 1.87}, "angles_deg": {"Ge106–H110–N72": 125, "Si69–N72–H110": 111, "H110–Ge106–Si69": 46, "N72–Si69–Ge106": 74}, "imaginary_wavenumber_per_cm": 86, "bonded_neighbours_Å": {"Si69": "N70 1.73, N57 1.74, N50 1.76, N72 1.87, Si59 2.53", "N72": "H90 1.02, H110 1.02, Si59 1.86, Si69 1.87", "Ge106": "H108 1.57, H109 1.59, H107 1.60", "H110": "N72 1.02"}, "bader_charges_e": {"Si69": 3.12, "N72": -1.7, "Ge106": 0.54, "H110": 0.43, "sum over the atoms from the gas": -0.29}, "gap_eV": {"r²SCAN+rVV10": 2.77, "HSE06-D3(BJ)": 3.26}, "dipole_e_Å": -0.3}, {"state": "intermediate 2", "is": "a minimum", "energy_eV": 0.26, "lengths_Å": {"H110–N72": 1.01, "Ge106–Si69": 2.49, "Ge106–H110": 2.85, "N72–Si69": 1.97}}, {"state": "intermediate 3", "is": "a minimum", "energy_eV": 0.18, "lengths_Å": {"H110–N72": 1.03, "Ge106–Si69": 2.46, "Ge106–H110": 3.06, "N72–Si69": 2.05}}, {"state": "saddle 3", "is": "a saddle", "energy_eV": 0.2, "lengths_Å": {"H110–N72": 1.02, "Ge106–Si69": 2.41, "Ge106–H110": 3.11, "N72–Si69": 2.28}, "angles_deg": {"Ge106–H110–N72": 75, "Si69–N72–H110": 114, "H110–Ge106–Si69": 61, "N72–Si69–Ge106": 80}, "imaginary_wavenumber_per_cm": 77, "bonded_neighbours_Å": {"Si69": "N50 1.80, N57 1.81, N70 1.81, N72 2.28, Ge106 2.41", "N72": "H90 1.01, H110 1.02, Si59 1.75, Si69 2.28", "Ge106": "H108 1.54, H109 1.55, H107 1.55, Si69 2.41", "H110": "N72 1.02"}, "bader_charges_e": {"Si69": 2.69, "N72": -1.6, "Ge106": 0.75, "H110": 0.44, "sum over the atoms from the gas": 0.06}, "gap_eV": {"r²SCAN+rVV10": 3.57, "HSE06-D3(BJ)": 4.16}, "dipole_e_Å": 0.28}, {"state": "the path's end", "is": "a minimum", "energy_eV": -0.01, "lengths_Å": {"H110–N72": 1.01, "Ge106–Si69": 2.37, "Ge106–H110": 3.01, "N72–Si69": 3.11}, "bonded_neighbours_Å": {"Si69": "N50 1.73, N70 1.77, N57 1.79, Ge106 2.37", "N72": "H90 1.01, H110 1.01, Si59 1.71", "Ge106": "H107 1.53, H109 1.54, H108 1.54, Si69 2.37", "H110": "N72 1.01"}, "bader_charges_e": {"Si69": 2.62, "N72": -1.6, "Ge106": 0.8, "H110": 0.43, "sum over the atoms from the gas": 0.14}, "gap_eV": {"r²SCAN+rVV10": 3.78, "HSE06-D3(BJ)": 4.4}, "dipole_e_Å": 0.28}], "vibrations_at_its_top": {"method": "r²SCAN+rVV10, harmonic, with imaginary wavenumbers written as negative", "moving_atoms": "H5GeNSi", "zero_point_energy_less_the_reactants_eV": 0.08, "wavenumbers_per_cm": [3426, 3330, 1905, 1844, 1794, 1576, 950, 929, 896, 883, 800, 762, 673, 625, 517, 440, 339, 300, 245, 233, 130, 78, 66, -61]}, "positions_Å": {"saddle 2": "N50 0.98 9.72 11.70; N57 3.03 7.99 12.09; Si59 -0.12 8.58 12.33; Si69 2.23 9.33 12.87; N70 2.96 10.83 13.32; N72 0.81 8.74 13.93; H90 0.53 9.53 14.51; Ge106 3.61 7.52 15.33; H107 4.44 6.58 14.34; H108 4.81 7.85 16.29; H109 3.04 6.31 16.18; H110 1.11 7.98 14.55", "the path's end": "N50 0.84 9.70 12.21; N57 3.03 8.02 12.12; Si59 -0.26 8.44 12.63; Si69 2.31 9.36 13.07; N70 3.02 10.97 13.29; N72 -0.17 7.90 14.24; H90 -0.48 8.40 15.06; Ge106 2.50 8.77 15.35; H107 2.30 7.31 15.80; H108 3.93 9.14 15.81; H109 1.57 9.62 16.22; H110 0.25 7.00 14.45"}}, {"sort": "exchange of its H with the face's N–H", "equation": "N–H* + GeH₄ → N–GeH₃* + H₂", "reacting_bonds": {"where_the_path's_search_began": "at an NH₂ bonded to one Si, with that group's own hydrogen", "bonds_to_form": ["H95–H108", "Ge106–N94"], "bonds_to_break": ["N94–H95", "Ge106–H108"]}, "outcome": "One saddle was found on the path.", "values": [{"quantity": "barrier, from the bound molecule to the highest saddle", "eV": {"r²SCAN+rVV10": 1.97, "HSE06-D3(BJ)": 1.94, "optB88-vdW": 1.93, "rev-vdW-DF2": 1.87, "ωB97M-V": 2.09}, "agreement": "The slab's 5 methods with dispersion span 0.22 eV, or 11% of r²SCAN+rVV10's value."}, {"quantity": "energy of the highest saddle, from the reactants apart", "eV": {"r²SCAN+rVV10": 1.64, "HSE06-D3(BJ)": 1.49, "optB88-vdW": 1.53, "rev-vdW-DF2": 1.57, "ωB97M-V": 1.7}, "agreement": "The slab's 5 methods with dispersion agree on the sign, and span 0.21 eV, or 13% of r²SCAN+rVV10's value."}, {"quantity": "reaction energy with all the products on the surface, from the reactants apart", "eV": {"r²SCAN+rVV10": -0.09, "HSE06-D3(BJ)": -0.18, "optB88-vdW": -0.22, "rev-vdW-DF2": -0.11, "ωB97M-V": -0.13}, "agreement": "The slab's 5 methods with dispersion agree on the sign, and span 0.13 eV, about a value near zero."}, {"quantity": "reaction energy with the by-product in the gas, from the reactants apart", "eV": {"r²SCAN+rVV10": 0.02, "HSE06-D3(BJ)": -0.04, "optB88-vdW": -0.1, "rev-vdW-DF2": -0.01, "ωB97M-V": 0.0}, "agreement": "The slab's 5 methods with dispersion lie on both sides of zero, and span 0.12 eV."}, {"quantity": "desorption energy of the by-product, which includes the surface's relaxation afterwards, with no barrier searched for", "eV": {"r²SCAN+rVV10": 0.1, "HSE06-D3(BJ)": 0.13, "optB88-vdW": 0.13, "rev-vdW-DF2": 0.1, "ωB97M-V": 0.13}, "agreement": "The slab's 5 methods with dispersion agree on the sign, and span 0.03 eV, or 30% of r²SCAN+rVV10's value."}], "states": [{"state": "the saddle", "is": "a saddle", "energy_eV": 1.64, "lengths_Å": {"H95–H108": 1.71, "Ge106–N94": 1.95, "N94–H95": 1.04, "Ge106–H108": 2.26}, "angles_deg": {"N94–H95–H108": 124, "Ge106–H108–H95": 69, "H95–N94–Ge106": 96, "H108–Ge106–N94": 71}, "imaginary_wavenumber_per_cm": 390, "bonded_neighbours_Å": {"N94": "H95 1.04, H96 1.06, Si62 1.79, Ge106 1.95", "H95": "N94 1.04", "Ge106": "H110 1.51, H109 1.52, H107 1.57, N94 1.95", "H108": "none"}, "bader_charges_e": {"N94": -1.62, "H95": 0.43, "Ge106": 1.52, "H108": -0.6}, "gap_eV": {"r²SCAN+rVV10": 3.31, "HSE06-D3(BJ)": 3.91}, "dipole_e_Å": 0.08}, {"state": "the path's end", "is": "a minimum", "energy_eV": -0.09, "lengths_Å": {"H95–H108": 0.75, "Ge106–N94": 1.84, "N94–H95": 3.46, "Ge106–H108": 4.04}, "bonded_neighbours_Å": {"N94": "H96 1.02, Si62 1.72, Ge106 1.84", "H95": "H108 0.75", "Ge106": "H110 1.53, H109 1.53, H107 1.53, N94 1.84", "H108": "H95 0.75"}, "bader_charges_e": {"N94": -1.77, "H95": -0.03, "Ge106": 1.57, "H108": 0.02}, "gap_eV": {"r²SCAN+rVV10": 3.94, "HSE06-D3(BJ)": 4.62}, "dipole_e_Å": 0.33}, {"state": "the surface after the step", "is": "a minimum", "lengths_Å": {"Ge106–N94": 1.84}, "bonded_neighbours_Å": {"N94": "H96 1.02, Si62 1.72, Ge106 1.84", "Ge106": "H110 1.53, H109 1.53, H107 1.53, N94 1.84"}, "bader_charges_e": {"N94": -1.78, "Ge106": 1.57}, "gap_eV": {"r²SCAN+rVV10": 3.8, "HSE06-D3(BJ)": 4.47}, "band_edges_from_the_vacuum_eV": {"r²SCAN+rVV10": {"highest_filled": -4.76, "lowest_empty": -0.96}, "HSE06-D3(BJ)": {"highest_filled": -5.38, "lowest_empty": -0.91}}, "dipole_e_Å": 0.34}]}], "rates": {"about": "Rates are by transition-state theory, from each named method's energies on r²SCAN+rVV10's structures, with a value for each temperature. The spread is the range of the methods' logarithms. rev-vdW-DF2 and optB88-vdW are close kin, so their agreement shows little. Gases are ideal, with their translation, rigid rotation, symmetry number and spin. Calculated vibrations are r²SCAN+rVV10's harmonic ones, of the whole molecule and of the surface's light atoms that it engages. A small imaginary one counts as real, and any under 50 cm⁻¹ is raised to that. Every site is taken to cover 0.2 nm², to match the calculated one, to ignore its neighbours and to trap each molecule that strikes it while it's empty. Desorption follows from that by detailed balance. “At once” marks a constant over kT/h, about 10¹³ s⁻¹, where this theory fails and no spread is given. A reaction's rate is how fast an unreacted site is converted for good, if that were its only reaction. A product can fall back until its by-product leaves, or until a further step uses it up, which is assumed to take a second. Only the time that a site spends unreacted is counted, so a rate can exceed that step's. The rate includes the wait for a molecule, so it can't exceed the collisions, and methods that all reach that limit may still differ on the barrier. Tunnelling, other conformers and a weakly bound molecule's free gliding are left out, so the spread isn't the whole error. These are single steps on an ideal face, and not rates of growth.", "celsius": [150, 250, 350, 450], "gas_pressure_Pa": 10, "log10_collisions_with_a_site_per_second": [4.5, 4.4, 4.4, 4.3], "the_whole_molecule": {"vibrations": "calculated", "entropy_of_adsorption_J_per_mol_K_at_250_C_and_1_bar": -122, "desorption": {"log10_prefactor_per_second_at_250_C": 14.6, "arrhenius_activation_energy_eV_at_250_C": {"r²SCAN+rVV10": 0.22, "rev-vdW-DF2": 0.19, "optB88-vdW": 0.29, "HSE06-D3(BJ)": 0.34, "ωB97M-V": 0.28}, "log10_rate_constant_per_second": {"r²SCAN+rVV10": [11.9, 12.4, 12.7, 12.9], "rev-vdW-DF2": [12.3, 12.7, 13.0, "at once"], "optB88-vdW": [11.1, 11.8, 12.2, 12.5], "HSE06-D3(BJ)": [10.4, 11.3, 11.8, 12.1], "ωB97M-V": [11.2, 11.9, 12.3, 12.6], "spread": [1.9, 1.4, 1.2, null]}}, "log10_share_of_sites_taken_if_it_did_not_react": {"r²SCAN+rVV10": [-7.4, -8.0, -8.3, -8.6], "rev-vdW-DF2": [-7.8, -8.3, -8.6, -8.8], "optB88-vdW": [-6.6, -7.4, -7.8, -8.2], "HSE06-D3(BJ)": [-6.0, -6.8, -7.4, -7.8], "ωB97M-V": [-6.8, -7.5, -7.9, -8.2], "spread": [1.8, 1.5, 1.2, 1.0]}}, "reactions": [{"equation": "GeH₄ → GeH₃* + H*, with the H going to the face's N, opening one of the face's Si–N bonds", "note": "By r²SCAN+rVV10 at 150 °C its product mostly falls back, so its rate rests on the assumed further step, and would be higher if that is quicker.", "vibrations": "calculated", "over_its_transition_state_from_the_bound_molecule": {"log10_prefactor_per_second_at_250_C": 12.2, "arrhenius_activation_energy_eV_at_250_C": {"r²SCAN+rVV10": 1.08, "rev-vdW-DF2": 0.98, "optB88-vdW": 1.04, "HSE06-D3(BJ)": 1.06, "ωB97M-V": 1.29}, "log10_rate_constant_per_second": {"r²SCAN+rVV10": [-0.7, 1.8, 3.5, 4.7], "rev-vdW-DF2": [0.5, 2.7, 4.2, 5.3], "optB88-vdW": [-0.3, 2.1, 3.7, 4.9], "HSE06-D3(BJ)": [-0.5, 1.9, 3.6, 4.8], "ωB97M-V": [-3.2, -0.2, 1.8, 3.2], "spread": [3.7, 2.9, 2.4, 2.1]}}, "log10_reverse_rate_constant_per_second": {"r²SCAN+rVV10": [4.6, 6.2, 7.2, 7.9], "rev-vdW-DF2": [5.4, 6.8, 7.7, 8.4], "optB88-vdW": [4.8, 6.3, 7.3, 8.0], "HSE06-D3(BJ)": [4.8, 6.3, 7.3, 8.0], "ωB97M-V": [3.4, 5.2, 6.4, 7.2], "spread": [2.0, 1.6, 1.3, 1.2]}, "log10_rate_of_first_reaching_its_product_per_site_per_second": {"r²SCAN+rVV10": [-8.0, -6.2, -4.9, -3.9], "rev-vdW-DF2": [-7.3, -5.6, -4.4, -3.5], "optB88-vdW": [-6.9, -5.3, -4.1, -3.3], "HSE06-D3(BJ)": [-6.4, -4.9, -3.8, -3.0], "ωB97M-V": [-9.9, -7.7, -6.1, -5.0], "spread": [3.5, 2.8, 2.3, 2.0]}, "log10_rate_per_site_per_second_if_it_were_the_only_reaction": {"r²SCAN+rVV10": [-12.7, -12.3, -12.1, -11.9], "rev-vdW-DF2": [-12.7, -12.4, -12.1, -11.9], "optB88-vdW": [-11.7, -11.5, -11.4, -11.3], "HSE06-D3(BJ)": [-11.2, -11.2, -11.1, -11.0], "ωB97M-V": [-13.3, -12.9, -12.5, -12.3], "spread": [2.1, 1.7, 1.4, 1.3]}}, {"equation": "N–H* + GeH₄ → N–GeH₃* + H₂", "vibrations": "calculated", "over_its_transition_state_from_the_bound_molecule": {"log10_prefactor_per_second_at_250_C": 11.2, "arrhenius_activation_energy_eV_at_250_C": {"r²SCAN+rVV10": 1.87, "rev-vdW-DF2": 1.76, "optB88-vdW": 1.83, "HSE06-D3(BJ)": 1.84, "ωB97M-V": 1.98}, "log10_rate_constant_per_second": {"r²SCAN+rVV10": [-11.1, -6.8, -3.9, -1.8], "rev-vdW-DF2": [-9.8, -5.8, -3.1, -1.1], "optB88-vdW": [-10.6, -6.4, -3.6, -1.5], "HSE06-D3(BJ)": [-10.7, -6.5, -3.7, -1.6], "ωB97M-V": [-12.4, -7.9, -4.9, -2.6], "spread": [2.6, 2.1, 1.8, 1.5]}}, "log10_reverse_rate_constant_per_second": {"r²SCAN+rVV10": [-10.3, -6.4, -3.7, -1.8], "rev-vdW-DF2": [-9.7, -5.9, -3.3, -1.5], "optB88-vdW": [-10.7, -6.7, -4.0, -2.1], "HSE06-D3(BJ)": [-9.6, -5.8, -3.3, -1.4], "ωB97M-V": [-11.6, -7.4, -4.6, -2.6], "spread": [2.0, 1.6, 1.3, 1.2]}, "desorption_of_its_by_product": {"log10_rate_constant_per_second": {"r²SCAN+rVV10": ["at once", "at once", 13.0, 13.0], "rev-vdW-DF2": ["at once", "at once", 13.1, 13.0], "optB88-vdW": [12.7, 12.8, 12.8, 12.8], "HSE06-D3(BJ)": [12.6, 12.7, 12.8, 12.8], "ωB97M-V": [12.7, 12.8, 12.8, 12.8], "spread": [null, null, 0.3, 0.2]}}, "log10_chance_that_a_colliding_molecule_reacts_before_it_leaves": {"r²SCAN+rVV10": [-22.9, -19.2, -16.7, -14.8], "rev-vdW-DF2": [-22.1, -18.5, -16.1, -14.3], "optB88-vdW": [-21.7, -18.2, -15.8, -14.0], "HSE06-D3(BJ)": [-21.2, -17.8, -15.5, -13.7], "ωB97M-V": [-23.7, -19.8, -17.2, -15.2], "spread": [2.5, 2.0, 1.7, 1.5]}, "log10_rate_per_site_per_second_if_it_were_the_only_reaction": {"r²SCAN+rVV10": [-18.5, -14.8, -12.3, -10.4], "rev-vdW-DF2": [-17.6, -14.1, -11.7, -9.9], "optB88-vdW": [-17.2, -13.8, -11.4, -9.7], "HSE06-D3(BJ)": [-16.7, -13.4, -11.1, -9.4], "ωB97M-V": [-19.2, -15.4, -12.8, -10.9], "spread": [2.5, 2.0, 1.7, 1.5]}}]}, "run_times": ["placing of the adsorbate's starts, by geometry alone: 2 s on 4 vCPUs (Intel Xeon).", "relaxations with a learned potential, and not DFT, 2 runs (110 atoms): 1 to 32 s each on one shared H100.", "anneals by molecular dynamics, and relaxations with a learned potential, and not DFT, 3 runs (108 to 110 atoms): 37 to 98 s each on one shared H100.", "search for poses with the learned potential PET-MAD-S 1.6.0 and D3 (110 atoms): 1,316 s on 16 vCPUs (AMD EPYC).", "r²SCAN+rVV10 relaxation, with the learned potential PET-MAD choosing the steps, 11 runs (105 to 110 atoms): 28 to 94 s each on 16 vCPUs (AMD EPYC, Intel Xeon).", "r²SCAN+rVV10 single point, with a search for lower electronic states, 17 runs (105 to 110 atoms): 30 to 266 s each on 16 vCPUs (AMD EPYC, Intel Xeon).", "r²SCAN+rVV10 relaxation of a molecule in the DFT code, with the learned potential PET-MAD choosing the steps, 2 runs (2 to 5 atoms): 19 to 23 s each on 8 vCPUs (AMD EPYC).", "r²SCAN+rVV10 single point of a molecule in the DFT code, with a search for lower electronic states, 2 runs (2 to 5 atoms): 25 to 32 s each on 8 vCPUs (AMD EPYC).", "search for the step's paths with the learned potential PET-MAD and D3(BJ), 2 runs (110 atoms): 5,514 to 9,600 s each on 16 vCPUs (AMD EPYC).", "first guesses at the step's saddles with the learned potential PET-MAD and D3(BJ), 2 runs (110 atoms): 443 to 558 s each on 16 vCPUs (AMD EPYC).", "searches for saddles and their ends with a learned potential, and not DFT, 6 runs (110 atoms): 22 to 399 s each on one shared H100.", "turning groups about their bonds, with no energies, 2 runs: 2 to 3 s each on 4 vCPUs (AMD EPYC, Intel Xeon).", "checks of the proposed structures with the learned potential PET-MAD and D3(BJ), 2 runs (110 atoms): 270 to 329 s each on 8 vCPUs (AMD EPYC).", "r²SCAN+rVV10 search for saddles and their ends in the DFT code, with the learned potential PET-MAD choosing the steps, 2 runs (110 atoms): 514 to 1,886 s each on 32 vCPUs (AMD EPYC, Intel Xeon).", "rev-vdW-DF2 single point of a molecule in the DFT code, with a search for lower electronic states, 2 runs (2 to 5 atoms): 8 to 31 s each on 8 vCPUs (AMD EPYC, Intel Xeon).", "optB88-vdW single point of a molecule in the DFT code, with a search for lower electronic states, 2 runs (2 to 5 atoms): 8 to 32 s each on 8 vCPUs (AMD EPYC, Intel Xeon).", "HSE06-D3(BJ) single point of a molecule in the DFT code, with a search for lower electronic states, 2 runs (2 to 5 atoms): 8 to 35 s each on 8 vCPUs (AMD EPYC, Intel Xeon).", "ωB97M-V single point of a molecule in the DFT code, with a search for lower electronic states, 2 runs (2 to 5 atoms): 22 to 119 s each on 8 vCPUs (AMD EPYC, Intel Xeon).", "rev-vdW-DF2 single point, with a search for lower electronic states, 2 runs (105 to 110 atoms): 24 to 47 s each on 16 vCPUs (AMD EPYC).", "optB88-vdW single point, with a search for lower electronic states, 2 runs (105 to 110 atoms): 23 to 34 s each on 16 vCPUs (AMD EPYC).", "HSE06-D3(BJ) single point, with a search for lower electronic states (105 atoms): 13 s on one H200.", "ωB97M-V single point, with a search for lower electronic states (105 atoms): 25 s on one H200.", "rev-vdW-DF2 single points on 5 structures in the DFT code, with a search for lower electronic states (110 atoms): 193 s on 16 vCPUs (AMD EPYC).", "optB88-vdW single points on 5 structures in the DFT code, with a search for lower electronic states (110 atoms): 126 s on 16 vCPUs (AMD EPYC).", "HSE06-D3(BJ) single points on 5 structures in the DFT code, with a search for lower electronic states (110 atoms): 579 s on 16 vCPUs (AMD EPYC).", "ωB97M-V single points on 5 structures in the DFT code, with a search for lower electronic states (110 atoms): 3,599 s on 16 vCPUs (Intel Xeon).", "rev-vdW-DF2 single points on 4 structures in the DFT code, with a search for lower electronic states (110 atoms): 102 s on 16 vCPUs (AMD EPYC).", "optB88-vdW single points on 4 structures in the DFT code, with a search for lower electronic states (110 atoms): 103 s on 16 vCPUs (AMD EPYC).", "HSE06-D3(BJ) single points on 4 structures in the DFT code, with a search for lower electronic states (110 atoms): 407 s on 16 vCPUs (AMD EPYC).", "ωB97M-V single points on 4 structures in the DFT code, with a search for lower electronic states (110 atoms): 2,044 s on 16 vCPUs (AMD EPYC).", "r²SCAN+rVV10 force constants by finite differences in the DFT code, 8 runs (105 to 110 atoms): 147 to 967 s each on 16 vCPUs (AMD EPYC, Intel Xeon).", "r²SCAN+rVV10 force constants by finite differences in the DFT code, 2 runs (2 to 5 atoms): 41 to 442 s each on 8 vCPUs (Intel Xeon).", "HSE06-D3(BJ) single point, with a search for lower electronic states (110 atoms): 105 s on 16 vCPUs (AMD EPYC).", "ωB97M-V single point, with a search for lower electronic states (110 atoms): 407 s on 16 vCPUs (AMD EPYC)."]}